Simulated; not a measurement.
{"formula": "CaMg2Rh", "space_group": "Pnma", "property": "optical response and colour of a metal", "method": {"name": "r²SCAN", "program": "dft", "known_error": "In our tests on 21 metals, its reflectance near 633 nm missed the measured one by 4 percentage points in the median, but by 19 to 28 in copper, TiN and AuAl₂, and in an earlier test by 38 in VN."}, "notes": ["The spectrum is that of independent particles, without local fields or spin–orbit coupling. The free electrons' damping isn't calculated, but taken as 0.1 eV. The transitions between bands are smeared by 0.1 eV, and their lifetimes, which would smooth peaks and dips, are left out.", "A reflectance is a flat surface's at normal incidence, and the colour is that of its mirror reflection in daylight. They and ε are means over polarisations. The film is free-standing and has that mean ε, and the sunlight is AM1.5G. The sphere is far smaller than the wavelength, and a value for a range is a mean over photon energy.", "The lowest plasmon is taken as the first energy at which ε₁ rises through zero with an ε₂ under 2, or under 5 if that zero is sharp. The strongest peak of energy loss can lie far higher."], "structure": {"cell": {"a": 7.838, "b": 7.835, "c": 5.68}, "sites": [["Ca", "4c", 0.0343, 0.25, 0.0973], ["Mg", "8d", 0.1652, 0.0578, 0.6043], ["Rh", "4c", 0.3728, 0.25, 0.8809]], "relaxed_in": "r²SCAN", "starting_structure": "a calculated one from the Materials Cloud three-dimensional crystals database, as copied in the data set Massive Atomic Diversity"}, "values": {"unscreened_plasma_energy_of_free_electrons_eV": 3.79, "least_unscreened_plasma_energy_over_polarisations_eV": 3.47, "polarisation_of_plasmon_and_onset": "along b", "lowest_plasmon_eV": 7.47, "interband_onset_eV": null, "reflectance_percent": {"450 nm": 56, "550 nm": 59, "633 nm": 59, "650 nm": 60}, "permittivity_at_633_nm": {"ε1": -6.5, "ε2": 13}, "interband_ε2": {"0.5 eV": 70, "0.75 eV": 52, "1 eV": 34, "1.25 eV": 22, "1.5 eV": 16, "2 eV": 13, "3 eV": 7.7, "5 eV": 3.2}, "plasmonic_quality_−ε1/ε2_at_633_nm": 0.49, "colour_CIELAB": {"L*": 81, "a*": -1, "b*": 3, "C*": 3}, "sunlight_absorbed_by_an_opaque_piece_percent": 35, "daylight_through_a_10_nm_film_percent": 33, "width_of_hyperbolic_range_eV": 0.0, "absorption_of_a_small_sphere_in_water_um2_per_um3": {"400 to 700 nm": 25, "700 to 1350 nm": 5.8}, "mean_interband_ε2_from_800_to_2500_nm": 37}, "ground_state": {"method": "r²SCAN", "program": "dft", "energy_above_hull_meV_per_atom": 0, "magnetic_order": "none"}, "notes_on_the_results": {"notes": ["The free electrons' plasma energy is 3.79 eV (3.5 along a, 4.3 along b and 3.5 along c). The plasmon is given for light polarised along b, where the crystal conducts best. With the transitions between bands, the lowest plasmon lies at 7.47 eV, where that polarisation's ε₁ rises through zero and ε₂, with the free electrons' part, is 1.8. By axis, the lowest plasmons are: none under 8 eV along a, 7.47 eV along b and none under 8 eV along c.", "For light polarised along b, the ε₂ of the transitions between bands is already over 1 at 0.3 eV, the lowest energy that is looked at, so no onset is given. A clear window, in which it stays under 1 just above the plasmon, is looked for only where the plasmon lies under 5 eV.", "At 633 nm, depending on the polarisation, it reflects 63% along a, 61% along b and 53% along c, a contrast of 10 points.", "The absorption of a small sphere of it in water has no strong, clear peak between 0.5 and 5 eV, but rises to 131 μm² per μm³ by 5 eV. The sphere's plasmon needs ε₁ near −3.5 and a small ε₂.", "From 7.47 eV to 7.68 eV, ε₁ is negative for one polarisation and positive for another. But to count as hyperbolic it has to be larger in size than ε₂ in both, and no such range is 0.05 eV wide. Within that stretch it comes nearest at 7.56 eV, where ε is −0.73 + 2.4i along a, 0.07 + 1.9i along b and −0.42 + 2.3i along c."]}, "run_times": {"this_property": ["r²SCAN single point with independent-particle optics (16 atoms, 160 k-points, 139 empty bands): 55 min on 4 vCPUs (AMD EPYC)."]}}